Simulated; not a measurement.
{"formula": "Ba4Cr2US9", "space_group": "P321", "property": "surface energy and band edges", "of": {"face": "(1 0 -1 0)", "termination": "S, with half a plane of S at 0.12 Å and Ba at 1.47 Å beneath it as cut"}, "method": {"name": "r²SCAN+rVV10 on a slab", "program": "dft", "known_error": "Magnets with a gap are untested, and on ten faces of other crystals ionisation energies were on average 0.8 eV too low in r²SCAN and 0.4 eV off in HSE06, and up to 1.7 and 1.1 too low."}, "notes": ["The slab was started in the crystal's magnetic order, and no other was tried at the face.", "Its f electrons can settle in other orbitals than the crystal's, which isn't checked directly. In our tests that moved a metal's surface energy by about 0.1 J/m², and made an oxide's far too high.", "The band edges are the crystal's own, and leave out the face's states in the gap.", "The moments are sizes, for each element's outermost atoms, however deep those lie. Each is within a sphere whose radius is about 0.4 of its atom's shortest bond, so a change in that bond at the face changes the value by that alone.", "The cut isn't flat, but goes round some atoms.", "The slab's atoms weren't shaken in DFT, so any distortion that orders the orbitals at the face may have been missed. In our tests with a U on six faces whose ions have a choice of orbitals, shaking lowered two surface energies, by 12 and 23%.", "The slab is bare and stoichiometric. A learned potential (PET-OMat) chose its cut and starting positions, from which r²SCAN+rVV10 relaxed it, with its middle held. A reconstruction may have been missed.", "The remaining notes are on the crystal's structure and ground state.", "A partly filled 5f shell has several states in r²SCAN, and a calculation can end in one that is up to 0.1 eV per atom above the lowest, with another gap and another ranking of the magnetic orders.", "The ground state's moments on uranium are the spins alone, without the orbital moments that spin–orbit coupling brings. The real moments on uranium, and their order, may be quite different, or they may vanish.", "r²SCAN puts the filled 5f levels of uranium too high and the empty ones too low, so the real gap may be much wider than r²SCAN's.", "r²SCAN+rVV10 can choose the wrong magnetic order, or give one to a crystal that really has none."], "caution": "Some of these results are doubtful; see the notes after them.", "values": {"surface_energy_J_per_m2": 0.91, "ionisation_energy_eV": 5.28, "electron_affinity_eV": 4.56, "gap_at_face_eV": 0.56, "filled_surface_states_above_valence_top_eV": 0.16, "tensile_surface_stress_averaged_over_directions_N_per_m": 0.1, "outer_atoms_move_out_from_slab_middle_A": {"S": -0.34}, "moment_within_spheres_of_topmost_atoms_μB": {"Cr": 2.55, "U": 1.76}, "their_moment_within_spheres_in_the_crystal_μB": {"Cr": 2.65, "U": 1.81}}, "structure": {"cell": {"a": 11.933, "c": 9.596}, "sites": [["Ba", "3e", 0.3737, 0, 0], ["Ba", "3f", 0.3196, 0, 0.5], ["Ba", "6g", 0.0431, 0.7042, 0.2508], ["Cr", "2c", 0, 0, 0.3468], ["Cr", "2d", "1/3", "2/3", 0.1034], ["Cr", "2d", "1/3", "2/3", 0.4146], ["U", "1a", 0, 0, 0], ["U", "2d", "1/3", "2/3", 0.7542], ["S", "3f", 0.8441, 0, 0.5], ["S", "6g", 0.0166, 0.1738, 0.8062], ["S", "6g", 0.1638, 0.5177, 0.2599], ["S", "6g", 0.1773, 0.6804, 0.5637], ["S", "6g", 0.1791, 0.6877, 0.9514]], "relaxed_in": "r²SCAN+rVV10", "starting_structure": "a calculated one from the Materials Project", "slab": {"atoms": 192, "thickness_A": 20.7, "surface_cell": {"a": 15.31, "b": 15.31, "gamma": 77.6}}}, "ground_state": {"method": "r²SCAN+rVV10", "program": "dft", "energy_above_hull_meV_per_atom": 0, "magnetic_order": "antiferromagnetic"}, "notes_on_the_results": {"notes": ["A calculation of the band edges in HSE06 failed.", "The cut breaks 15.7 Ba–S (3.09 to 3.48 Å) and 3.5 Cr–S (2.42 to 2.43 Å) bonds per nm², besides 1.7 Ba–S (3.77 to 3.78 Å) contacts, for the two new faces together.", "The values leave out spin–orbit coupling, which takes the crystal's gap from 0.72 to 0.63 eV, and can move both band edges.", "Another cut of this face, which the learned potential puts about as low or lower, wasn't calculated to the end or failed a check.", "The remaining notes are on the crystal's structure and ground state.", "In its magnetic order, a distortion shifts atoms by up to 0.03 Å, which is averaged out in the structure that is given.", "The ground state's band edges weren't searched for again with spin–orbit coupling, so its gap with that may be too wide."]}, "run_times": {"this_property": ["The learned potential PET-OMat, first guess at the structure, which DFT may not use (96 atoms): 11 s on 4 vCPUs (AMD EPYC).", "The learned potential PET-OMat, screening and relaxations of candidate slabs, 4 runs: from 98 s (at most 96 atoms, 1 face) to 4.3 min (at most 200 atoms, 3 faces) on 16 vCPUs (AMD EPYC), summing to 12 min.", "r²SCAN+rVV10 single point, 13 runs (spin-polarised): from 12 min (96 atoms, 16 k-points, cell with vacuum) to 1.7 h (192 atoms, 20 k-points, cell with vacuum) on 32 vCPUs, summing to 9.1 h.", "r²SCAN+rVV10 single point, 7 runs (96 atoms, spin-polarised): from 2.8 min (4 k-points, cell with vacuum) to 33 min (18 k-points) on 16 vCPUs, summing to 62 min.", "r²SCAN+rVV10 relaxation in a fixed cell, 5 runs (spin-polarised, cell with vacuum): from 5.5 min (96 atoms, 9 k-points, 2 steps) to 31 min (288 atoms, 4 k-points, 5 steps) on 32 vCPUs (Intel Xeon), summing to 88 min.", "r²SCAN+rVV10 relaxation in a fixed cell, 3 runs (96 atoms, 4 k-points, spin-polarised, cell with vacuum): from 4.3 min to 7.1 min (both of those: 6 steps) on 16 vCPUs, summing to 16 min.", "r²SCAN+rVV10 single point with band energies, 3 runs (spin-polarised, cell with vacuum): from 23 min (192 atoms, 4 k-points, bands at 14 k-points) to 43 min (288 atoms, 4 k-points, bands at 8 k-points) on 32 vCPUs (Intel Xeon), summing to 94 min.", "r²SCAN+rVV10 single point with band energies, 2 runs (96 atoms, bands at 1 k-point, spin-polarised): 45 s (3 k-points) and 2.0 min (12 k-points) on 16 vCPUs (AMD EPYC).", "r²SCAN+rVV10 single point, out of memory (288 atoms, 9 k-points, spin-polarised, cell with vacuum): 22 s on 16 vCPUs (Intel Xeon).", "HSE06 single point with band energies, 2 runs (96 atoms, 3 k-points, bands at 1 k-point, spin-polarised): 1.7 to 5.0 h each on 32 vCPUs (Intel Xeon).", "PBEsol+U single point, with its SCF unconverged, 2 runs (96 atoms, 3 k-points, spin-polarised): 23 to 30 min each on 16 vCPUs (AMD EPYC).", "PBEsol+U single point (96 atoms, 3 k-points, spin-polarised): 16 min on 32 vCPUs (Intel Xeon).", "PBEsol+U single point (96 atoms, 3 k-points, spin-polarised): 3.0 min on 16 vCPUs (AMD EPYC).", "PBEsol+U search for the lowest filling of the orbitals (96 atoms, 3 k-points, spin-polarised, light settings): 51 min on 16 vCPUs (AMD EPYC).", "HSE06 single point, out of memory (96 atoms, 4 k-points, spin-polarised, cell with vacuum): 42 s on 32 vCPUs (Intel Xeon).", "HSE06 single point, out of memory (96 atoms, 4 k-points, spin-polarised, cell with vacuum): 14 s on 16 vCPUs (AMD EPYC).", "HSE06 single point, with its SCF unconverged (96 atoms, 4 k-points, spin-polarised, cell with vacuum): 99 min on 32 vCPUs (Intel Xeon).", "Together these used 717 vCPU-hours.", "These runs were for 6 cuts of its faces together."]}}